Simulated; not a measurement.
{"formula": "KZnBi", "space_group": "P6_3/mmc", "property": "orbital make-up of the electronic states", "method": {"name": "r²SCAN+rVV10, with Löwdin's projections of the states", "program": "our DFT code", "known_error": "In our tests on 61 crystals, our DFT code and VASP agreed within 0.05 eV on a centre and 1 point on a share nine times in ten, but another choice of orbitals often changes a share by 10 to 60% of itself, and typically moves a centre by 0.1 eV, or by 0.3 for an early metal's d and 0.7 for a metal's p."}, "notes": ["Our DFT code projects the states on free atoms' orbitals, made orthogonal by Löwdin's method, and our own script averages over energy, so counts and shares are approximate.", "A shell's centre is the mean energy of the middle 80% of its filled states, over all its element's atoms, and its marks are the means around their 10% and 90% points. Its count includes its share of the bonds, so a formally empty shell has one too.", "In our tests against measurement (in arXiv:1505.05245 and arXiv:2007.11150), r²SCAN put the d states of Zn and Cd 1.6 to 3.2 eV too high.", "Energies are from the Fermi level, and states are counted down to −17 eV. A shell may have gaps between its marks, so its centre is a mean and needn't be a level. Weight in a distant band can pull a mark far out, and the centre too.", "Densities of states are of both spins, and are converged to about 5%, except beside narrow peaks and in dips. Those at the Fermi level are averaged over about 0.1 eV, so beside a steep edge they take in its tail.", "The empty d shell of K isn't projected on, though those of Ca, Sr and Ba are. So the other atoms' figures take in part of that weight, and can read up to about a fifth higher than they would beside one of those three.", "The rest of the states lies in shells that aren't named, such as most elements' outer s, or in no orbital, as between the atoms. Most metals' empty p shells aren't projected on, so their neighbours' counts and shares take in part of that weight.", "These states are calculated without spin–orbit coupling, which would split Bi 6p.", "The remaining notes are on the crystal's structure and ground state.", "The ground state's two gaps alone don't show whether spin–orbit coupling has inverted the bands."], "caution": "The crystal's structure or ground state is in some doubt; see the notes after the results.", "values": {"filled_shells": {"K 3p": {"electrons_per_atom": 6.0, "centre_eV": -14.67, "lower_mark_eV": -14.7, "upper_mark_eV": -14.6}, "Zn 3d": {"electrons_per_atom": 10.0, "centre_eV": -7.35, "lower_mark_eV": -7.4, "upper_mark_eV": -7.2}, "Bi 6s": {"electrons_per_atom": 1.8, "centre_eV": -10.7, "lower_mark_eV": -11.1, "upper_mark_eV": -7.5}, "Bi 6p": {"electrons_per_atom": 4.5, "centre_eV": -1.85, "lower_mark_eV": -4.6, "upper_mark_eV": -0.7}}, "states_at_the_fermi_level_per_eV_per_atom": 0.015, "mean_states_per_eV_per_atom_in_ranges_from_the_fermi_level": {"−1.5 to 0 eV": 0.56, "−0.3 to 0 eV": 0.099, "0 to 0.3 eV": 0.004, "0 to 1.5 eV": 0.059}, "shares_at_the_fermi_level_percent": {"Bi 6p": 76, "Bi 6s": 4, "Zn 3d": 2, "the rest": 18}, "states_at_the_fermi_level_per_eV_per_atom_of_its_element": {"Zn 3d": 0.001, "Bi 6s": 0.002, "Bi 6p": 0.033}}, "structure": {"cell": {"a": 4.646, "c": 10.465}, "sites": [["K", "2a", 0, 0, 0], ["Zn", "2c", "1/3", "2/3", 0.25], ["Bi", "2d", "1/3", "2/3", 0.75]], "relaxed_in": "r²SCAN+rVV10", "starting_structure": "a calculated one from the Alexandria database"}, "ground_state": {"method": "r²SCAN+rVV10", "program": "our DFT code", "energy_above_hull_meV_per_atom": 0, "magnetic_order": "none"}, "notes_on_the_results": {"notes": ["Within 1.5 eV of the Fermi level the density of states, per eV and atom and averaged over about 0.1 eV, is highest (0.98) at −0.75 eV. It stays above half of that from −2.03 to −0.58 eV, which reaches beyond those 1.5 eV. Within 1.5 eV of the Fermi level it is lowest (0.004) at +0.15 eV.", "The remaining notes are on the crystal's structure and ground state.", "Learned potentials relaxed some other structures of this formula and put them higher, and DFT didn't calculate them, so one may still be lower.", "The ground state's bands, in r²SCAN+rVV10, touch or overlap only slightly, and that functional can close a real gap."]}, "run_times": {"this_property": ["Our DFT code, r²SCAN+rVV10 single point with density of states (6 atoms, 324 k-points, 1,792-point k-mesh for the density of states): 16 s on 16 vCPUs (Intel Xeon)."]}}